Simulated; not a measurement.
{"formula": "PbMn3(BO3)4", "space_group": "R32", "property": "orbital make-up of the electronic states", "method": {"name": "r²SCAN+U (U = 1.7 eV on Mn), with Löwdin's projections of the states", "program": "our DFT code", "known_error": "In our tests on eleven compounds of Cr to Ni, VASP's U, which acts on other orbitals than our DFT code's, gave the d states 1 to 9 points more of the valence edge, in one made the lowest empty state another band's, and moved the d states' centre up by up to 0.4 eV and the anion's p down by up to 0.6 in the five where those were compared, while another choice of orbitals often changes a share by 10 to 60% of itself."}, "notes": ["Our DFT code projects the states on free atoms' orbitals, made orthogonal by Löwdin's method, and our own script averages over energy, so counts and shares are approximate.", "A shell's centre is the mean energy of the middle 80% of its filled states, over all its element's atoms, and its marks are the means around their 10% and 90% points. Its count includes its share of the bonds, so a formally empty shell has one too.", "What a shell has below the lowest energy that is counted, as in the 2s bands of N, O and F, is left out, so its count can be short.", "Energies are from the Fermi level, and states are counted down to −12 eV, or −17 for Pb 6s. A shell may have gaps between its marks, so its centre is a mean and needn't be a level. Weight in a distant band can pull a mark far out, and the centre too.", "The U lowers the filled states of the shell that it acts on and raises the empty ones, so these figures depend on its size.", "Densities of states are of both spins, and are converged to about 5%, except beside narrow peaks and in dips. Those at the Fermi level are averaged over about 0.1 eV, so beside a steep edge they take in its tail.", "The rest of the states lies in shells that aren't named, such as most elements' outer s, or in no orbital, as between the atoms. Most metals' empty p shells aren't projected on, so their neighbours' counts and shares take in part of that weight.", "These states are calculated without spin–orbit coupling, which would split Pb 6p.", "The remaining notes are on the crystal's structure and ground state.", "r²SCAN+U can choose the wrong magnetic order, or give one to a crystal that really has none."], "caution": "The crystal's structure or ground state is in some doubt; see the notes after the results.", "values": {"filled_shells": {"Pb 6s": {"electrons_per_atom": 1.9, "centre_eV": -5.73, "lower_mark_eV": -8.7, "upper_mark_eV": -1.1}, "Pb 6p": {"electrons_per_atom": 0.8, "centre_eV": -4.83, "lower_mark_eV": -7.2, "upper_mark_eV": -2.7}, "Mn 3d": {"electrons_per_atom": 4.8, "centre_eV": -4.6, "lower_mark_eV": -7.3, "upper_mark_eV": -1.7}, "B 2p": {"electrons_per_atom": 1.0, "centre_eV": -6.17, "lower_mark_eV": -7.9, "upper_mark_eV": -3.4}, "O 2p": {"electrons_per_atom": 5.0, "centre_eV": -4.59, "lower_mark_eV": -7.9, "upper_mark_eV": -2.1}}, "states_at_the_fermi_level_per_eV_per_atom": 0.16, "mean_states_per_eV_per_atom_in_ranges_from_the_fermi_level": {"−1.5 to 0 eV": 0.13, "−0.3 to 0 eV": 0.13, "0 to 0.3 eV": 0.19, "0 to 1.5 eV": 0.13}, "shares_at_the_fermi_level_percent": {"Mn 3d": 48, "O 2p": 43, "B 2p": 2, "the rest": 7}, "states_at_the_fermi_level_per_eV_per_atom_of_its_element": {"Pb 6s": 0.012, "Pb 6p": 0.014, "Mn 3d": 0.5, "B 2p": 0.013, "O 2p": 0.11}}, "structure": {"cell": {"a": 9.564, "c": 7.689}, "sites": [["Pb", "3a", 0, 0, 0], ["Mn", "9d", 0.5506, 0, 0], ["B", "3b", 0, 0, 0.5], ["B", "9e", 0.4442, 0, 0.5], ["O", "9e", 0.5906, 0, 0.5], ["O", "9e", 0.8558, 0, 0.5], ["O", "18f", 0.0268, 0.2177, 0.1983]], "relaxed_in": "r²SCAN+U (U = 1.7 eV on Mn)", "starting_structure": "a calculated one from the Alexandria database"}, "ground_state": {"method": "r²SCAN+U", "program": "our DFT code", "energy_above_hull_meV_per_atom": 64, "magnetic_order": "ferromagnetic", "kind_of_order_is_decided_in_this_method": false}, "notes_on_the_results": {"notes": ["Within 1.5 eV of the Fermi level the density of states, per eV and atom and averaged over about 0.1 eV, is highest (0.30) at −1.20 eV. It stays above half of that from −1.33 to −1.02 eV. Within 1.5 eV of the Fermi level it is lowest (0.000) at the upper end of that range.", "The remaining notes are on the crystal's structure and ground state.", "The magnetic order is undecided, since the lowest states are too close to rank with confidence.", "The electrons with a U may settle in several states, and this is the lowest that a search found in this cell.", "The crystal comes out as a metal with its U, which suits insulators: a U favours moments, and an order of charges or orbitals that would open a gap can be missed."]}, "run_times": {"this_property": ["Our DFT code, r²SCAN+U single point with density of states (20 atoms, 7×7×7 k-mesh, 12×12×12 k-mesh for the density of states, spin-polarised): 3.4 min on 16 vCPUs (Intel Xeon)."]}}